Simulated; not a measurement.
{"formula": "Y4N2Te2S", "space_group": "C2/m", "property": "infrared spectrum", "method": {"name": "r²SCAN, from the harmonic vibrations at Γ and the Born charges", "program": "dft", "known_error": "In our tests of r²SCAN on 200 measured infrared and Raman lines of 41 crystals, half of the frequencies were within 1.6% and nine in ten within 7%, soft ones worst, but no intensity was compared with a measurement."}, "notes": ["By symmetry, the optical modes are 8Ag + 4Bg, seen in Raman spectra alone; and 4Au + 8Bu, seen in infrared spectra alone.", "Only a few kinds of bond are examined in naming a mode's motion, so it may also stretch others.", "The lines are at their harmonic, transverse frequencies. Stability away from Γ wasn't calculated. Intensities are areas, averaged over directions and for a mole of the formula as it's written. A relative one has the largest as 100, and is null where symmetry forbids the line. Brackets give the direction of the field that is absorbed. Only the main shares of the kinetic energy are given.", "The values leave out spin–orbit coupling."], "caution": "The crystal's structure or ground state is in some doubt; see the notes after the results.", "structure": {"cell": {"a": 13.88, "b": 4.023, "c": 10.491, "beta": 131.75}, "sites": [["Y", "4i", 0.2406, 0, 0.3623], ["Y", "4i", 0.4493, 0, 0.1405], ["N", "4i", 0.3482, 0, 0.6412], ["Te", "4i", 0.1548, 0, 0.7596], ["S", "2a", 0, 0, 0]], "relaxed_in": "r²SCAN", "starting_structure": "a calculated one, made by putting other elements into a structure from the Materials Project or the Crystallography Open Database and relaxing it with the learned potential PET-OMat"}, "values": {"infrared_active_lines": 12, "strongest_line_cm-1": 569, "its_intensity_km_per_mol": 3338, "total_intensity_km_per_mol": 9151, "highest_polar_longitudinal_frequency_cm-1": 671, "lines": [{"frequency_cm-1": 70, "symmetry": "Bu (⊥ b)", "relative_intensity": 2, "raman_active": false, "kinetic_energy": "Te 59%, Y 37%"}, {"frequency_cm-1": 78, "symmetry": "Bg", "relative_intensity": null, "raman_active": true, "kinetic_energy": "Te 70%, Y 30%"}, {"frequency_cm-1": 79, "symmetry": "Ag", "relative_intensity": null, "raman_active": true, "kinetic_energy": "Te 59%, Y 38%"}, {"frequency_cm-1": 88, "symmetry": "Ag", "relative_intensity": null, "raman_active": true, "kinetic_energy": "Te 85%"}, {"frequency_cm-1": 109, "symmetry": "Au (∥ b)", "relative_intensity": 4, "raman_active": false, "kinetic_energy": "Y 65%, Te 32%"}, {"frequency_cm-1": 133, "symmetry": "Bu (⊥ b)", "relative_intensity": 2, "raman_active": false, "kinetic_energy": "Y 75%, Te 17%"}, {"frequency_cm-1": 135, "symmetry": "Au (∥ b)", "relative_intensity": 4, "raman_active": false, "kinetic_energy": "Y 65%, Te 30%"}, {"frequency_cm-1": 139, "symmetry": "Bg", "relative_intensity": null, "raman_active": true, "kinetic_energy": "Y 72%, Te 28%"}, {"frequency_cm-1": 140, "symmetry": "Ag", "relative_intensity": null, "raman_active": true, "kinetic_energy": "Y 70%, Te 29%"}, {"frequency_cm-1": 156, "symmetry": "Ag", "relative_intensity": null, "raman_active": true, "kinetic_energy": "Y 77%, Te 21%"}, {"frequency_cm-1": 160, "symmetry": "Bg", "relative_intensity": null, "raman_active": true, "kinetic_energy": "Y 98%"}, {"frequency_cm-1": 161, "symmetry": "Bu (⊥ b)", "relative_intensity": 10, "raman_active": false, "kinetic_energy": "Y 52%, Te 46%"}, {"frequency_cm-1": 203, "symmetry": "Bu (⊥ b)", "relative_intensity": 5, "raman_active": false, "kinetic_energy": "S 90%"}, {"frequency_cm-1": 211, "symmetry": "Ag", "relative_intensity": null, "raman_active": true, "kinetic_energy": "Y 93%"}, {"frequency_cm-1": 216, "symmetry": "Bu (⊥ b)", "relative_intensity": 4, "raman_active": false, "kinetic_energy": "Y 86%"}, {"frequency_cm-1": 224, "symmetry": "Au (∥ b)", "relative_intensity": 19, "raman_active": false, "kinetic_energy": "S 89%"}, {"frequency_cm-1": 247, "symmetry": "Ag", "relative_intensity": null, "raman_active": true, "kinetic_energy": "Y 98%"}, {"frequency_cm-1": 248, "symmetry": "Bu (⊥ b)", "relative_intensity": 18, "raman_active": false, "kinetic_energy": "S 75%, Y 22%"}, {"frequency_cm-1": 337, "symmetry": "Au (∥ b)", "relative_intensity": 59, "raman_active": false, "kinetic_energy": "N 92%", "motion": "stretches Y–N"}, {"frequency_cm-1": 384, "symmetry": "Ag", "relative_intensity": null, "raman_active": true, "kinetic_energy": "N 95%", "motion": "stretches Y–N"}, {"frequency_cm-1": 401, "symmetry": "Bg", "relative_intensity": null, "raman_active": true, "kinetic_energy": "N 99%", "motion": "stretches Y–N"}, {"frequency_cm-1": 464, "symmetry": "Bu (⊥ b)", "relative_intensity": 47, "raman_active": false, "kinetic_energy": "N 90%", "motion": "stretches Y–N"}, {"frequency_cm-1": 569, "symmetry": "Bu (⊥ b)", "relative_intensity": 100, "raman_active": false, "kinetic_energy": "N 92%", "motion": "stretches Y–N"}, {"frequency_cm-1": 645, "symmetry": "Ag", "relative_intensity": null, "raman_active": true, "kinetic_energy": "N 96%", "motion": "stretches Y–N"}]}, "ground_state": {"method": "r²SCAN", "program": "dft", "energy_above_hull_meV_per_atom": 2, "magnetic_order": "none"}, "notes_on_the_results": {"notes": ["The Born charges, as means over directions and each element's atoms, are 3.74 for Y, −3.81 for N, −2.32 for Te and −2.72 for S. A line's dipole needn't follow from the mean Born charges, since their principal values run from 2.87 to 4.53 for Y, from −4.79 to −3.02 for N, from −2.75 to −1.48 for Te and from −3.25 to −2.02 for S.", "The remaining notes are on the crystal's structure and ground state.", "Without spin–orbit coupling, a narrow gap in r²SCAN of a compound of Sb, Te, Hg or Tl can be too wide as well as too narrow."]}, "run_times": {"this_property": ["r²SCAN DFPT Γ-point phonons, permittivity and Born charges with their ground state (9 atoms, 120 k-points, further k-points of its own for the field's response): 74 s on 16 vCPUs (AMD EPYC)."]}}